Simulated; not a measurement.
{"formula": "Sc2MgZr", "space_group": "P4/mmm", "property": "surface energy and work function", "of": {"face": "(1 0 1)", "termination": "half a plane of Zr, with Sc at 0.78 Å beneath it as cut"}, "method": {"name": "r²SCAN on a slab", "program": "dft", "known_error": "In our r²SCAN tests, work functions were 0.2 eV too low on average and up to 0.7 (37 faces of 16 crystals), and five elements' mean surface energies within 21% of measurement; compounds' are untested."}, "notes": ["The surface stress is rough: in our test on one face of a metal, it went from 0.8 to 1.9 N/m with the mesh and the thickness.", "The cut leaves half of one plane on each side, and a face that ends in a whole plane can have very different values.", "The slab is bare and stoichiometric. A learned potential (PET-OMat) chose its cut and starting positions, from which r²SCAN relaxed it. A reconstruction may have been missed, and no other thickness was tried."], "structure": {"cell": {"a": 3.281, "c": 8.844}, "sites": [["Sc", "2g", 0, 0, 0.2538], ["Mg", "1c", 0.5, 0.5, 0], ["Zr", "1d", 0.5, 0.5, 0.5]], "relaxed_in": "r²SCAN", "starting_structure": "a calculated one from the Open Quantum Materials Database", "slab": {"atoms": 40, "thickness_A": 15.4, "surface_cell": {"a": 3.28, "b": 18.87, "gamma": 90.0}}}, "values": {"surface_energy_J_per_m2": 1.35, "work_function_eV": 3.39, "tensile_surface_stress_averaged_over_directions_N_per_m": 1.4, "outer_atoms_move_out_from_slab_middle_A": {"Zr": -0.32}}, "ground_state": {"method": "r²SCAN", "program": "dft", "energy_above_hull_meV_per_atom": 0, "magnetic_order": "none"}, "notes_on_the_results": {"notes": ["The cut breaks 12.9 Sc–Mg (3.23 Å), 12.9 Sc–Zr (3.18 Å), 6.5 Sc–Sc (3.28 Å), 3.2 Mg–Mg (3.28 Å) and 3.2 Zr–Zr (3.28 Å) bonds per nm², for the two new faces together.", "Another cut of this face gives 1.38 J/m², as the mean of its two sides."]}, "run_times": {"this_property": ["The learned potential PET-OMat, first guess at the structure, which DFT may not use (4 atoms): 10 s on 4 vCPUs (AMD EPYC).", "The learned potential PET-OMat, screening and relaxations of candidate slabs, 3 runs (at most 112 atoms): from 35 s (1 face) to 3.1 min (14 faces) on 16 vCPUs (AMD EPYC), summing to 4.2 min.", "r²SCAN relaxation in a fixed cell (8 atoms, 121 k-points, cell with vacuum, 4 steps): 25 s on 4 vCPUs (Intel Xeon).", "r²SCAN relaxation in a fixed cell, 4 runs (cell with vacuum): from 82 s (20 atoms, 44 k-points, 6 steps) to 1.8 min (40 atoms, 22 k-points, 7 steps) on 16 vCPUs (Intel Xeon), summing to 6.4 min.", "r²SCAN single point, 5 runs: from 14 s (4 atoms, 2,312 k-points) to 39 s (8 atoms, 1,122 k-points) on 4 vCPUs (Intel Xeon), summing to 2.4 min.", "r²SCAN single point, 5 runs: from 22 s (20 atoms, 119 k-points, cell with vacuum) to 1.7 min (40 atoms, 51 k-points, cell with vacuum) on 16 vCPUs, summing to 4.8 min.", "Together these used 4.3 vCPU-hours.", "These runs were for 5 cuts of its faces together."]}}